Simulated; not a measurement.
{"formula": "Li4MnNbW2O12", "space_group": "P1", "property": "magnetic ordering temperature, exchange couplings and magnons", "method": {"name": "r²SCAN+U (U = 1.7 eV on Mn and 3 eV on W) fit to collinear orders' energies, with a classical Monte Carlo", "program": "The DFT code and UppASD 6.0.2", "known_error": "On oxides and fluorides with a U it was mostly too low, and came within a quarter of the measured ordering temperature for 7 of 9 in our first test but only 1 of 11 in a second, where it gave 0.1 to 2 times the measured one, and it was far too high for a ferromagnetic iodide."}, "notes": ["The couplings are from the energies of collinear orders, with the relaxed crystal held. 14 runs were made, in cells of up to 40 atoms. The k-meshes have 48 to 54 points.", "The magnons are from linear spin-wave theory without anisotropy.", "The Curie–Weiss temperature is much rougher than an ordering temperature, and can have the wrong sign where couplings compete.", "A coupling's neighbours are the number of such pairs that an atom of its first site has, on average.", "With the same couplings, quantum spins S would have mean-field and Curie–Weiss temperatures (S + 1)/S times as large as these classical ones.", "With a U the couplings and magnons may still be too strong. Classical spins order too low, which can hide that in the temperature.", "The values leave out spin–orbit coupling.", "The remaining notes are on the crystal's structure and ground state.", "In our tests on oxides, the gap in r²SCAN with a U missed measured ones by 0.5 eV on average, and was about as often too wide as too narrow.", "r²SCAN+U can choose the wrong magnetic order, or give one to a crystal that really has none."], "caution": "Some of these results are doubtful; see the notes after them.", "values": {"neel_temperature_K": 19, "mean_field_temperature_K": 29, "curie_weiss_temperature_K": 12, "model_keeps_the_order": true, "magnon_bandwidth_meV": 5.7, "fastest_magnon_speed_km_per_s": 1.7, "slowest_magnon_speed_km_per_s": 0.45, "mean_spins_with_what_they_induce_μB": {"Mn": 4.0}, "chief_couplings": [{"pair": "Mn–Mn", "distance_Å": 5.04, "neighbours": 2, "spins": "parallel", "J_meV": 0.29}, {"pair": "Mn–Mn", "distance_Å": 5.36, "neighbours": 2, "spins": "parallel", "J_meV": 0.34}, {"pair": "Mn–Mn", "distance_Å": 7.36, "neighbours": 2, "spins": "parallel", "J_meV": 2.01}, {"pair": "Mn–Mn", "distance_Å": 7.59, "neighbours": 2, "spins": "opposed", "J_meV": -1.04}]}, "structure": {"cell": {"a": 5.039, "b": 5.364, "c": 7.585, "alpha": 94.9, "beta": 90.83, "gamma": 90}, "sites": [["Li", "1a", 0, 0, 0], ["Li", "1a", 0.0016, 0.0202, 0.4612], ["Li", "1a", 0.5037, 0.4776, -0.0018], ["Li", "1a", 0.512, 0.4661, 0.4726], ["Mn", "1a", 0.5039, 0.0643, 0.1954], ["Nb", "1a", 0.0023, 0.5481, 0.7174], ["W", "1a", 0.015, 0.5703, 0.2133], ["W", "1a", 0.4965, 0.0445, 0.6933], ["O", "1a", 0.1311, 0.5917, 0.4416], ["O", "1a", 0.184, 0.8989, 0.7542], ["O", "1a", 0.2026, 0.2789, 0.1307], ["O", "1a", 0.3021, 0.7675, 0.1294], ["O", "1a", 0.3293, 0.3995, 0.7563], ["O", "1a", 0.3769, 0.1078, 0.465], ["O", "1a", 0.6379, 0.0951, 0.9175], ["O", "1a", 0.6876, 0.7653, 0.6193], ["O", "1a", 0.7048, 0.3843, 0.2434], ["O", "1a", 0.8133, 0.2669, 0.6194], ["O", "1a", 0.8201, 0.88, 0.2412], ["O", "1a", 0.877, 0.5809, 0.9455]], "relaxed_in": "r²SCAN+U (U = 1.7 eV on Mn and 3 eV on W)", "starting_structure": "a calculated one from the Materials Project"}, "ground_state": {"method": "r²SCAN+U", "program": "dft", "energy_above_hull_meV_per_atom": 35, "magnetic_order": "antiferromagnetic"}, "notes_on_the_results": {"notes": ["They are fitted to E = −Σ J e·e over pairs of unit vectors, so a positive J favours parallel spins. There are 6 couplings, out to 9.0 Å, which take in those of longer bonds. Of the couplings, 2 are too small to tell from none, and taken as none. The fit has no separate term for one bond within that reach, at 7.36 Å, so its coupling is either missing or taken in by others. The fit misses the energies by 0.05 meV per spin, where those energies span 6.8 meV per spin.", "All of one atom's couplings add up to: Mn +7.37 meV. In such a sum each counts as positive where it favours this order. In the model, parallel spins lie 2.1 meV per spin above this order, with the structure held.", "In the model this order is stable against every small turn, so no spiral, canting or other order lies lower."]}, "run_times": {"this_property": ["r²SCAN+U single point, 14 runs (40 atoms, spin-polarised): from 28 s (48 k-points) to 1.7 min (54 k-points) on 16 vCPUs, summing to 15 min.", "UppASD, classical Heisenberg Monte Carlo temperature scan with the model's ground state and spin waves (2 spins and 8 couplings per cell, supercells of some thousands of spins): 34 s on 16 vCPUs (AMD EPYC).", "Together these used 4.1 vCPU-hours."]}}